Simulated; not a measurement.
{"formula": "Rb3YNp2Te6", "space_group": "C2/m", "property": "Bader charges", "method": {"name": "r²SCAN+rVV10, with Bader's analysis of the density", "program": "our DFT code", "known_error": "In our tests on over 100 crystals, our DFT code's and VASP's mean charges of an element differed by 0.01 e in the median, and by about 0.3 e at most, in perchlorates, where our DFT code's match a calculation with all the electrons."}, "notes": ["A Bader charge is not an oxidation state: in a salt it's usually smaller, and in an alloy it also counts how the atoms share the space.", "Our own script averages the atoms' charges, and gives any maximum of the density on a bond between two like atoms of a non-metal or metalloid to those atoms.", "The values leave out spin–orbit coupling.", "The remaining notes are on the crystal's structure and ground state.", "A partly filled 5f shell has several states in r²SCAN, and a calculation can end in one that is up to 0.1 eV per atom above the lowest, with another gap and another ranking of the magnetic orders.", "The ground state's moments on neptunium are the spins alone, without the orbital moments that spin–orbit coupling brings. The real moments on neptunium, and their order, may be quite different, or they may vanish.", "With moments on an open 5f shell, the gap in r²SCAN+rVV10 was typically one to two thirds of HSE06's in our tests, both without spin–orbit coupling, which may narrow them.", "With spin–orbit coupling a gap in r²SCAN+rVV10 is usually too narrow, so it needn't be nearer the real one than the gap without.", "r²SCAN+rVV10 can choose the wrong magnetic order, or give one to a crystal that really has none."], "caution": "The crystal's structure or ground state is in some doubt; see the notes after the results.", "structure": {"cell": {"a": 7.911, "b": 13.732, "c": 8.838, "beta": 107.47}, "sites": [["Rb", "2a", 0, 0, 0], ["Rb", "4g", 0, 0.3314, 0], ["Y", "2d", 0, 0.5, 0.5], ["Np", "4h", 0, 0.1662, 0.5], ["Te", "4i", 0.2411, 0, 0.7056], ["Te", "8j", 0.2316, 0.3365, 0.7047]], "relaxed_in": "r²SCAN+rVV10", "starting_structure": "a calculated one from the Alexandria database"}, "values": {"mean_charges_e": {"Rb": 0.78, "Y": 1.88, "Np": 1.69, "Te": -1.27}, "mean_basin_volumes_Å3": {"Rb": 29.8, "Y": 16.9, "Np": 24.2, "Te": 50.5}}, "ground_state": {"method": "r²SCAN+rVV10", "program": "our DFT code", "energy_above_hull_meV_per_atom": 2, "magnetic_order": "antiferromagnetic"}, "notes_on_the_results": {"notes": ["The remaining notes are on the crystal's structure and ground state.", "In its magnetic order, a distortion strains the crystal by up to 0.3%, which is averaged out in the structure that is given.", "The ground state's band edges weren't searched for again with spin–orbit coupling, so its gap with that may be too wide."]}, "run_times": {"this_property": ["Our DFT code, r²SCAN+rVV10 single point with Bader charges (24 atoms, 72 k-points, spin-polarised): 5.5 min on 16 vCPUs (Intel Xeon)."]}}